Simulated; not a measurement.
{"formula": "C6N2Se2S2Cl2", "space_group": "P2_1/c", "property": "electric field gradients and quadrupole couplings", "method": {"name": "r²SCAN+rVV10", "program": "dft", "known_error": "In our tests on 74 crystals, 83 quadrupole couplings of various elements lay typically 10% from the measured ones, and within 25% four times in five, though small ones can be far off."}, "notes": ["The gradients are for atoms at rest. Vzz is the tensor's principal value of largest size. A coupling is the size of eQVzz/h, for the isotope's tabulated quadrupole moment Q (Stone, IAEA, INDC(NDS)-0833, 2021). A site's number counts its element's sites in the structure's order."], "caution": "Some of these results are doubtful; see the notes after them.", "structure": {"cell": {"a": 7.311, "b": 3.926, "c": 17.3, "beta": 113.48}, "sites": [["C", "4e", 0.0186, 0.0674, 0.4238], ["C", "4e", 0.1464, 0.1037, 0.5777], ["C", "4e", 0.1738, 0.1777, 0.5008], ["N", "4e", 0.3329, 0.1627, 0.0021], ["Se", "4e", 0.481, 0.5432, 0.3962], ["S", "4e", 0.3307, 0.2499, 0.1701], ["Cl", "4e", 0.0389, 0.1537, 0.3302]], "relaxed_in": "r²SCAN+rVV10", "starting_structure": "a measured one from the Crystallography Open Database"}, "values": {"sites": {"C1": {"Vzz_1e21_V_per_m2": 3.15, "asymmetry": 0.2}, "C2": {"Vzz_1e21_V_per_m2": -1.92, "asymmetry": 0.05}, "C3": {"Vzz_1e21_V_per_m2": 1.59, "asymmetry": 0.65}, "N": {"Vzz_1e21_V_per_m2": -5.46, "asymmetry": 0.99, "isotope": "14N", "quadrupole_coupling_size_MHz": 2.7, "highest_NQR_line_MHz": 2.69}, "Se": {"Vzz_1e21_V_per_m2": -65.7, "asymmetry": 0.69}, "S": {"Vzz_1e21_V_per_m2": -18.8, "asymmetry": 0.75, "isotope": "33S", "quadrupole_coupling_size_MHz": 31.5, "highest_NQR_line_MHz": 17.2}, "Cl": {"Vzz_1e21_V_per_m2": 35.5, "asymmetry": 0.09, "Vzz_axis": "towards a neighbouring C", "isotope": "35Cl", "quadrupole_coupling_size_MHz": 70.2, "highest_NQR_line_MHz": 35.2}}}, "ground_state": {"method": "r²SCAN+rVV10", "program": "dft", "energy_above_hull_meV_per_atom": 294, "magnetic_order": "none"}, "notes_on_the_results": {"notes": ["Among the atoms of Cl, Vzz lies along 2 different directions.", "By Löwdin's projections, Cl's p orbital along the axis of Vzz holds 1.26 electrons, and the two across it 1.92 each on average. These counts move charge from anions to cations, so they compare only between sites with like neighbours, and to about 0.03 electron. In our tests such counts followed large changes of a gradient, but not always those of about 10%.", "Where the asymmetry is near 1, Vzz's sign and axis say little.", "The remaining notes are on the crystal's structure and ground state.", "In our tests on crystals of molecules, so narrow a gap in r²SCAN+rVV10 was typically 25 to 40% narrower than HSE06's, which may itself be too narrow."]}, "run_times": {"this_property": ["r²SCAN+rVV10 single point with electric field gradients (28 atoms, 96 k-points): 15 s on 16 vCPUs (AMD EPYC).", "r²SCAN+rVV10 single point (28 atoms, 96 k-points): 23 s on 16 vCPUs (AMD EPYC).", "Together these used 10 vCPU-minutes."]}}